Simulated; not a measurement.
{"formula": "TlGeAsO6", "space_group": "P312", "property": "effective masses", "method": {"name": "r²SCAN without spin–orbit coupling or phonons, as the bare bands' conductivity masses, averaged over each edge's carriers at 300 K", "program": "The DFT code and BoltzTraP2 26.3.1"}, "notes": ["A carrier's mass is the harmonic mean over directions.", "The distance to the next band is the least at one k-point, among the states within 0.1 eV of the edge.", "Coordinates of k are in the reciprocal axes of the conventional cell.", "The remaining notes are on the crystal's structure and ground state.", "The gap in r²SCAN is typically 20 to 30% too narrow, by our tests."], "caution": "Some of these results are doubtful; see the notes after them.", "values": {"electron_mass_mₑ": 0.19, "electron_masses_by_direction_mₑ": {"in the ab plane": 0.2, "along c": 0.18}, "electron_density_of_states_mass_mₑ": 0.19, "effective_density_of_conduction_states_at_300_K_per_cm3": 2e+18, "conduction_bottom_at": "Γ", "distance_to_the_next_conduction_band_eV": "over 5", "hole_mass_mₑ": 5.5, "hole_masses_by_direction_mₑ": {"in the ab plane": 14, "along c": 2.5}, "hole_density_of_states_mass_mₑ": 25, "effective_density_of_valence_states_at_300_K_per_cm3": 3.1e+21, "valence_top_at": "near k = (0.18, 0.16, 0.33)", "distance_to_the_next_valence_band_eV": 0.01}, "structure": {"cell": {"a": 4.918, "c": 4.746}, "sites": [["Tl", "1a", 0, 0, 0], ["Ge", "1d", "1/3", "2/3", 0.5], ["As", "1f", "2/3", "1/3", 0.5], ["O", "6l", 0.3766, 0.0075, 0.2845]], "relaxed_in": "r²SCAN", "starting_structure": "a calculated one from the Alexandria database"}, "ground_state": {"method": "r²SCAN", "program": "dft", "energy_above_hull_meV_per_atom": 0, "magnetic_order": "none"}, "notes_on_the_results": {"notes": ["Electrons, whose edge lies at Γ: 0.20 mₑ in the ab plane and 0.18 along c, with a harmonic mean of 0.19. Their density-of-states mass, with all bands and valleys, is 0.19 mₑ. At the edge's own wavevector, the next band lies 5.24 eV higher. Among the states within 0.1 eV of the edge, that vertical distance falls to about 5.14 eV.", "HSE06 puts the valence top near k = (0.33, 0.33, 0.12), so the holes' masses may differ from these.", "The gap of these bands, 1.34 eV, is well under HSE06's with spin–orbit coupling, 2.31, so a light band's mass is probably too light."], "on_the_method": {"known_error": "We have no test on bands as narrow as its holes', whose masses depend strongly on the functional, and whose real carriers often hop as small polarons."}}, "run_times": {"this_property": ["r²SCAN single point with band energies, 2 runs (9 atoms, 5×5×5 k-mesh): 5 s (bands at 1 k-point) and 7 s (bands at 88 k-points) on 4 vCPUs (AMD EPYC).", "r²SCAN single point with band energies, 4 runs (9 atoms, 5×5×5 k-mesh): from 7 s (bands at 291 k-points) to 8 s (bands at 320 k-points) on 16 vCPUs, summing to 30 s.", "BoltzTraP2, band interpolation and Boltzmann transport (9 atoms, 6 bands, 598 irreducible k-points): 10 s on 4 vCPUs (AMD EPYC).", "Together these used 9.5 vCPU-minutes."]}}